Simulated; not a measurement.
{"formula": "Li2AcAlO4", "space_group": "I-42m", "property": "relaxed structure and formation energy", "method": {"name": "r²SCAN", "program": "dft", "known_error": "On oxides and halides in our tests, it missed measured formation enthalpies by 0.07 eV per atom and volumes by 1% on average."}, "notes": ["A learned potential took the relaxation's first steps, and DFT finished it. No distortion of lower symmetry was looked for, except any that an order of spins or orbitals brings, so the crystal may be unstable against one.", "The values with spin–orbit coupling rest on a further run, with no atom moved. All the others leave it out.", "The hull is built from a list of measured and predicted phases of these elements, in the same method. Most of those were relaxed by a learned potential and then loosely by DFT, which in a few left the potential's cell as it was.", "The formation energy is relative to bcc Li, fcc Al, fcc Ac and O₂ molecules.", "Our list of phases has no other structure of this formula, so none was compared.", "Actinium has no stable isotope, so this crystal is radioactive.", "The gap in r²SCAN is typically 20 to 30% too narrow, by our tests.", "With spin–orbit coupling a gap in r²SCAN is usually too narrow, so it needn't be nearer the real one than the gap without."], "structure": {"cell": {"a": 5.287, "c": 6.823}, "sites": [["Li", "4d", 0, 0.5, 0.25], ["Al", "2a", 0, 0, 0], ["Ac", "2b", 0, 0, 0.5], ["O", "8i", 0.1932, 0.1932, 0.1514]], "relaxed_in": "r²SCAN", "before_relaxation": {"source": "a calculated one from the Alexandria database", "space_group": "I-42m", "cell": {"a": 5.327, "c": 6.871}, "sites": [["Li", "4d", 0, 0.5, 0.25], ["Al", "2a", 0, 0, 0], ["Ac", "2b", 0, 0, 0.5], ["O", "8i", 0.1946, 0.1946, 0.1503]]}}, "values": {"formation_energy_eV_per_atom": -2.971, "energy_above_hull_meV_per_atom": 26, "cohesive_energy_eV_per_atom": 5.68, "band_gap_eV": 4.97, "gap_is_direct": false, "least_direct_gap_eV": 5.02, "density_g_per_cm3": 5.78, "volume_Å3_per_atom": 11.92, "magnetic_order": "none", "formation_energy_with_spin_orbit_eV_per_atom": -2.97, "band_gap_with_spin_orbit_eV": 4.76, "least_direct_gap_with_spin_orbit_eV": 4.76, "dimensions_of_bonding": 3, "is_polar": false, "nearest_neighbours_Å": {"Al–O": 1.78, "Li–O": 2.03, "Ac–O": 2.52}, "neighbours": {"Li": "4 O at 2.03 Å [LiO₄, with angles of 96 and 141°]", "Al": "4 O at 1.78 Å [AlO₄ tetrahedron]", "Ac": "8 O (4 at 2.52 and 4 at 2.78 Å) [AcO₈ triangular dodecahedron]", "O": "1 Al at 1.78 Å, 2 Li at 2.03 Å and 2 Ac at 2.52 and 2.78 Å"}, "shortest_distances_of_other_pairs_Å": {"Li–Al": 3.15, "Li–Ac": 3.15, "Li–Li": 3.41, "Al–Ac": 3.41}, "lowest_mixture_of_other_formulas": [{"formula": "Li5AlO4", "space_group": "Pbca", "share_of_atoms": 0.5, "formation_energy_eV_per_atom": -2.396, "structure_is_from": "the Materials Project"}, {"formula": "AcAlO3", "space_group": "Pm-3m", "share_of_atoms": 0.375, "formation_energy_eV_per_atom": -3.597, "structure_is_from": "the Materials Project"}, {"formula": "Ac2O3", "space_group": "P-3m1", "share_of_atoms": 0.125, "formation_energy_eV_per_atom": -3.6, "structure_is_from": "the Materials Project"}], "energy_above_that_mixture_meV_per_atom": 26}, "notes_on_the_results": {"notes": ["Through its 4 O, Li shares edges with 4 Ac, and corners with 4 Li (Li–O–Li 134°) and 4 Al. Through its 4 O, Al shares edges with 2 Ac, and corners with 8 Li and 4 Ac. Through its 8 O, Ac shares edges with 8 Li and 2 Al, and corners with 4 Al and 8 Ac.", "No moments survive from a start with parallel spins.", "The band gap is indirect, from the zone-boundary point k = (0.5, 0.5, 0) to Γ. The least direct gap lies at Γ. Here k is in the reciprocal axes of the conventional cell."]}, "run_times": {"relaxation_and_ground_state": ["The learned potential PET-MAD, first guess at the structure, which DFT may not use (8 atoms): 13 s on 4 vCPUs (AMD EPYC).", "r²SCAN single point, 3 runs (8 atoms): from 6 s (75 k-points) to 27 s (5×5×5 k-mesh, spin-polarised) on 4 vCPUs (Intel Xeon), summing to 42 s.", "r²SCAN relaxation (8 atoms, 5×5×5 k-mesh, 6 steps): 25 s on 4 vCPUs (Intel Xeon).", "r²SCAN single point with band energies, 2 runs (8 atoms, 5×5×5 k-mesh): 8 s (bands at 7 k-points) and 11 s (bands at 59 k-points) on 4 vCPUs (Intel Xeon).", "r²SCAN+SOC single point with band energies (8 atoms, 75 k-points, bands at 9 k-points): 23 s on 4 vCPUs (Intel Xeon).", "r²SCAN+SOC single point with band energies (8 atoms, 75 k-points, with a search for the band edges over many further k-points): 13 s on 16 vCPUs (Intel Xeon).", "Together these used 12 vCPU-minutes."]}}